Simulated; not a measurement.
{"formula": "RbAgPb2Br6", "space_group": "R3", "property": "orbital make-up of the electronic states", "method": {"name": "r²SCAN+rVV10, with Löwdin's projections of the states", "program": "our DFT code", "known_error": "In our tests on 61 crystals, our DFT code and VASP agreed within 0.05 eV on a centre and 1 point on a share nine times in ten, but another choice of orbitals often changes a share by 10 to 60% of itself, and typically moves a centre by 0.1 eV, or by 0.3 for an early metal's d and 0.7 for a metal's p."}, "notes": ["Our DFT code projects the states on free atoms' orbitals, made orthogonal by Löwdin's method, and our own script averages over energy, so counts and shares are approximate.", "A shell's centre is the mean energy of the middle 80% of its filled states, over all its element's atoms, and its marks are the means around their 10% and 90% points. Its count includes its share of the bonds, so a formally empty shell has one too.", "Energies are from the valence-band top, and states are counted down to −12 eV, or −17 for Rb 4p, Pb 6s, Pb 6p and Br 4p. A shell may have gaps between its marks, so its centre is a mean and needn't be a level. Weight in a distant band can pull a mark far out, and the centre too.", "The shares of the highest filled and the lowest empty state are means over any states that are degenerate with them. Those within 0.3 eV can differ, since a flatter band nearby can outweigh that state.", "The rest of the states lies in shells that aren't named, such as most elements' outer s, or in no orbital, as between the atoms. Most metals' empty p shells aren't projected on, so their neighbours' counts and shares take in part of that weight.", "These states are calculated without spin–orbit coupling, which would split Br 4p, Pb 6p and Rb 4p.", "The remaining notes are on the crystal's structure and ground state.", "r²SCAN+rVV10 puts Cu's and Ag's filled d levels too high, so such a compound's gap is typically 1 to 2 eV too narrow, and can close.", "With spin–orbit coupling a gap in r²SCAN+rVV10 is usually too narrow, so it needn't be nearer the real one than the gap without."], "structure": {"cell": {"a": 7.709, "c": 20.451}, "sites": [["Rb", "3a", 0, 0, 0], ["Ag", "3a", 0, 0, 0.4802], ["Pb", "3a", 0, 0, 0.2814], ["Pb", "3a", 0, 0, 0.7948], ["Br", "9b", 0.013, 0.332, 0.5468], ["Br", "9b", 0.0223, 0.607, 0.05]], "relaxed_in": "r²SCAN+rVV10", "starting_structure": "a calculated one from the Alexandria database"}, "values": {"filled_shells": {"Rb 4p": {"electrons_per_atom": 6.0, "centre_eV": -9.88, "lower_mark_eV": -9.9, "upper_mark_eV": -9.8}, "Ag 4d": {"electrons_per_atom": 9.9, "centre_eV": -1.85, "lower_mark_eV": -3.0, "upper_mark_eV": -0.4}, "Pb 6s": {"electrons_per_atom": 2.0, "centre_eV": -6.8, "lower_mark_eV": -8.3, "upper_mark_eV": -1.1}, "Pb 6p": {"electrons_per_atom": 1.4, "centre_eV": null, "lower_mark_eV": null, "upper_mark_eV": -1.6}, "Br 4p": {"electrons_per_atom": 5.5, "centre_eV": -1.99, "lower_mark_eV": -3.4, "upper_mark_eV": -0.7}}, "shares_within_0.3_eV_of_the_valence_band_top_percent": {"Br 4p": 61, "Ag 4d": 32, "Pb 6s": 5, "Pb 6p": 1, "the rest": 1}, "shares_within_0.3_eV_of_the_conduction_band_bottom_percent": {"Pb 6p": 75, "Br 4p": 8, "the rest": 17}, "shares_of_the_highest_filled_state_percent": {"Br 4p": 71, "Pb 6s": 23, "Ag 4d": 4, "Pb 6p": 1, "the rest": 1}, "shares_of_the_lowest_empty_state_percent": {"Pb 6p": 78, "Br 4p": 6, "the rest": 16}}, "ground_state": {"method": "r²SCAN+rVV10", "program": "our DFT code", "energy_above_hull_meV_per_atom": 76, "magnetic_order": "none"}, "notes_on_the_results": {"notes": ["Part of Pb 6p lies far down, among the s bands, which pull its lower mark down to −14.2 eV, and can pull its centre too, which comes out at −4.13 eV, so neither is given as a value.", "The highest energy at which Rb 4p holds most of the states is −9.84 eV, and the next band begins 1.70 eV above that."]}, "run_times": {"this_property": ["Our DFT code, r²SCAN+rVV10 single point with density of states (10 atoms, 4×4×4 k-mesh, 9×9×9 k-mesh for the density of states): 38 s on 16 vCPUs (Intel Xeon)."]}}